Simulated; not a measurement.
{"material": "amorphous Si₄₂C₃₄N₂₄ at 2.856 g/cm³", "family": "covalent amorphous films", "design": {"base": "Si", "second": "N", "second_percent": 24, "third": "C", "third_percent": 34, "fourth": null, "fourth_percent": 0, "packing": 101}, "nominal_atomic_percent": {"C": 34.0, "N": 24.0, "Si": 42.0}, "method": "One cell of this glass, which learned potentials quenched from the melt and DFT then relaxed. One cell's values scatter about the glass's. Springs hindered gas molecules from forming while it was hot, and where there is Si they also hinder any O from bonding to C or H. The density is an input. So fast a quench leaves far more dangling bonds than a real film has, and the composition may really crystallise or unmix. VASP then calculated the cells in r²SCAN+rVV10 at one k-point, without spin. A cell counts as relaxed if no force is over 0.15 eV/Å. A learned potential proposes how the ions follow a strain or a field, and directions in which it slides are pinned. That can leave one cell's modulus a fifth too high. The moduli are Voigt's averages, an upper bound. Neighbours are counted within 0.4 Å of the sum of their covalent radii but not across four-membered rings, and their means are over the atoms other than hydrogen. The mean bond length averages each kind of bond's median, and leaves out bonds to hydrogen. The formation energy is from the elements' crystals and molecules, whose runs had their own cutoff and k-meshes, with no correction. The electrons' responses are plain r²SCAN's. The spectrum is of independent electrons on a finer mesh, with the empty bands raised by HSE06's shift. The index is at 633 nm, from ε∞ in a finite field, with that spectrum's dispersion. A defect's absorption can pull a cell's index below √ε∞.", "check_against_measurements": {"summary": "Against measurements on deposited films, at their measured densities, this method's mean error, and its root-mean-square error in a change, were: Young's modulus 15% high and 31% (9 cases, and 4 with no value); index 31% high and 76% (10 cases, and 7 with no value); dielectric constant κ 4% low and 23% (13 cases, and 1 with no value). Over amorphous materials of all sorts, they were 1% high and 2% for 50 bond lengths, and 1% high and 13% for 53 coordination numbers. The index did no better than predicting no change. No formation energy or thermal conductivity was compared.", "properties": {"Young's modulus": {"bar": "missed, with an error in a change of 31%, against a bar of 22% and 143% for predicting no change", "least_change_taken_as_resolved": "37%"}, "dielectric constant κ": {"bar": "missed, with an error in a change of 23%, against a bar of 15% and 40% for predicting no change", "least_change_taken_as_resolved": "27%"}, "mean bond length": {"bar": "missed, with an error in a change of 2.7% among films, against a bar of 2% and 22% for predicting no change", "least_change_taken_as_resolved": "4%"}, "mean coordination number": {"bar": "missed, with an error in a change of 13% (15% among films), against a bar of 10% and 69% for predicting no change", "least_change_taken_as_resolved": "17%"}}, "failed": {"refractive index": "an error in a change of 76%, against a bar of 3.5% and 18% for predicting no change"}}, "atoms_in_the_cell": {"C": 34, "N": 24, "Si": 42}, "density_g_per_cm3": 2.856, "youngs_modulus_gpa": 271.911, "mean_coordination": 3.62, "mean_bond_length_angstrom": 1.812, "formation_energy_ev_per_atom": -0.198, "pressure_gpa": -3.847, "static_dielectric_constant": 11.008, "refractive_index": 2.666, "bulk_modulus_gpa": 163.717, "shear_modulus_gpa": 111.148, "electronic_dielectric_constant": 6.462, "hse06_gap_between_levels_at_gamma_ev": 1.441, "failures": [], "structure_from_the_learned_potential": {"cubic_cell_side_angstrom": 10.381, "positions_angstrom": {"C": [[5.062, 5.091, 6.517], [9.888, 10.33, 6.21], [10.264, 2.525, 8.085], [1.684, 10.019, 9.987], [2.304, 9.618, 7.075], [3.531, 8.11, 9.765], [5.357, 10.286, 6.101], [5.472, 6.735, 3.185], [8.746, 5.339, 3.983], [5.696, 6.004, 5.583], [8.47, 5.862, 6.983], [9.496, 9.201, 9.979], [7.295, 0.925, 8.007], [3.448, 6.676, 4.833], [4.797, 6.476, 4.513], [4.26, 9.962, 5.363], [0.213, 10.022, 9.29], [0.26, 3.925, 8.545], [7.055, 8.616, 7.418], [4.553, 9.911, 3.868], [8.335, 2.032, 4.892], [7.964, 5.302, 8.332], [8.21, 6.388, 9.507], [7.083, 2.436, 7.78], [9.301, 2.812, 5.502], [3.068, 3.053, 4.393], [9.919, 6.493, 6.88], [4.692, 0.105, 9.174], [0.517, 2.097, 0.586], [2.808, 8.44, 2.332], [2.846, 9.892, 5.8], [8.328, 9.678, 0.155], [0.474, 8.02, 4.269], [5.698, 3.038, 8.321]], "N": [[7.983, 7.684, 4.815], [1.584, 5.762, 3.044], [0.804, 7.195, 0.415], [2.385, 1.11, 2.168], [7.55, 10.256, 2.848], [2.048, 10.173, 4.697], [6.56, 0.151, 5.421], [4.244, 4.008, 2.102], [10.237, 7.674, 7.825], [8.454, 2.604, 2.333], [7.924, 7.275, 1.893], [4.177, 5.456, 0.222], [3.479, 2.433, 10.308], [9.679, 4.943, 1.249], [1.758, 4.582, 5.922], [6.493, 1.835, 0.345], [5.508, 6.447, 8.7], [1.718, 4.555, 0.625], [5.83, 2.075, 3.067], [6.81, 4.654, 1.413], [5.678, 9.018, 1.422], [10.266, 0.558, 3.267], [2.61, 5.881, 7.976], [0.533, 3.322, 3.244]], "Si": [[8.087, 5.817, 0.888], [0.481, 9.313, 7.477], [6.86, 2.834, 1.716], [3.065, 9.621, 8.742], [5.207, 5.37, 1.69], [9.834, 7.461, 9.532], [4.684, 8.393, 2.682], [5.868, 10.113, 7.826], [7.123, 7.133, 6.212], [8.627, 3.485, 8.59], [7.438, 6.685, 3.482], [7.993, 10.17, 6.613], [0.921, 5.807, 1.449], [1.767, 4.288, 4.009], [7.429, 8.978, 1.588], [4.724, 3.157, 6.636], [0.784, 1.778, 2.438], [8.341, 4.502, 5.613], [7.78, 0.959, 9.855], [2.045, 7.311, 3.723], [0.337, 9.777, 4.563], [2.184, 1.29, 0.418], [6.886, 2.784, 5.818], [9.386, 4.027, 2.82], [0.959, 5.254, 7.428], [3.843, 6.441, 9.2], [2.872, 10.156, 3.139], [5.163, 8.926, 10.18], [0.193, 1.81, 6.423], [4.346, 2.853, 3.295], [9.625, 6.956, 4.927], [3.315, 4.041, 0.639], [6.05, 4.926, 8.125], [6.746, 7.654, 9.015], [5.038, 1.908, 9.677], [8.661, 1.12, 3.305], [6.15, 0.413, 3.707], [9.978, 1.417, 9.53], [3.273, 5.669, 6.366], [0.315, 3.821, 0.001], [2.124, 8.391, 0.564], [2.436, 2.78, 6.064]]}}, "structure_relaxed_by_dft": {"cubic_cell_side_angstrom": 10.381, "positions_angstrom": {"C": [[5.045, 5.024, 6.482], [9.858, 10.356, 6.209], [10.111, 2.644, 8.09], [1.657, 10.015, 9.977], [2.297, 9.603, 7.079], [3.538, 8.099, 9.807], [5.343, 10.288, 6.119], [5.469, 6.736, 3.155], [8.786, 5.339, 3.983], [5.781, 5.889, 5.472], [8.448, 5.869, 6.972], [9.482, 9.204, 9.971], [7.274, 0.881, 8.046], [3.492, 6.718, 4.842], [4.824, 6.452, 4.487], [4.259, 9.965, 5.37], [0.19, 10.061, 9.264], [0.525, 3.903, 8.559], [7.051, 8.609, 7.423], [4.555, 9.906, 3.881], [8.295, 2.092, 4.883], [7.961, 5.245, 8.329], [8.199, 6.337, 9.507], [6.982, 2.365, 7.761], [9.258, 2.85, 5.514], [3.052, 3.041, 4.394], [9.912, 6.468, 6.863], [4.672, 0.094, 9.198], [0.527, 2.102, 0.577], [2.8, 8.453, 2.335], [2.841, 9.892, 5.808], [8.315, 9.668, 0.158], [0.489, 8.031, 4.29], [5.609, 2.998, 8.293]], "N": [[7.987, 7.682, 4.82], [1.584, 5.78, 3.066], [0.791, 7.191, 0.426], [2.359, 1.079, 2.17], [7.546, 10.253, 2.856], [2.04, 10.195, 4.71], [6.569, 0.168, 5.45], [4.308, 4.024, 2.143], [10.207, 7.678, 7.823], [8.463, 2.608, 2.329], [7.919, 7.263, 1.908], [4.262, 5.441, 0.212], [3.489, 2.426, 10.348], [9.698, 4.952, 1.266], [1.802, 4.618, 5.91], [6.48, 1.868, 0.342], [5.508, 6.481, 8.624], [1.811, 4.588, 0.707], [5.857, 2.08, 3.096], [6.856, 4.653, 1.438], [5.679, 9.019, 1.435], [10.254, 0.573, 3.285], [2.639, 5.936, 7.973], [0.547, 3.323, 3.246]], "Si": [[8.125, 5.814, 0.909], [0.459, 9.327, 7.471], [6.859, 2.846, 1.733], [3.051, 9.593, 8.752], [5.261, 5.384, 1.703], [9.842, 7.435, 9.537], [4.67, 8.387, 2.69], [5.844, 10.083, 7.845], [7.094, 7.121, 6.205], [8.457, 3.432, 8.111], [7.426, 6.649, 3.513], [7.982, 10.144, 6.646], [0.914, 5.81, 1.471], [1.776, 4.305, 4.001], [7.433, 8.955, 1.61], [4.672, 3.132, 6.604], [0.782, 1.782, 2.44], [8.213, 4.539, 5.563], [7.763, 0.97, 9.885], [2.063, 7.329, 3.736], [0.324, 9.788, 4.58], [2.191, 1.282, 0.427], [6.814, 2.716, 5.815], [9.411, 4.036, 2.805], [1.011, 5.268, 7.444], [3.865, 6.45, 9.207], [2.87, 10.155, 3.152], [5.157, 8.922, 10.198], [0.155, 1.848, 6.441], [4.4, 2.905, 3.377], [9.631, 6.947, 4.93], [3.391, 4.039, 0.678], [5.982, 4.913, 8.098], [6.769, 7.64, 9.014], [5.018, 1.897, 9.675], [8.656, 1.133, 3.303], [6.145, 0.41, 3.726], [9.946, 1.439, 9.541], [3.316, 5.712, 6.373], [0.547, 3.807, 10.321], [2.103, 8.396, 0.577], [2.403, 2.823, 6.089]]}}, "run_times": ["melt and quenches on learned NEPs in LAMMPS, and an anneal on PET-MAD-S 1.6, 6 runs (100 atoms): 5,382 to 5,522 s each on 4 vCPUs (AMD EPYC).", "r²SCAN+rVV10 relaxation in VASP, 6 runs (100 atoms): 469 to 892 s each on 16 vCPUs (AMD EPYC).", "r²SCAN response to a field in VASP, with no result: 109 s on 16 vCPUs (Intel Xeon).", "r²SCAN+rVV10 elastic constants in VASP, 6 runs (100 atoms): 547 to 1,060 s each on 16 vCPUs (AMD EPYC, Intel Xeon).", "HSE06 levels in VASP, 4 runs (100 atoms): 62 to 1,413 s each on 16 vCPUs (AMD EPYC, Intel Xeon).", "r²SCAN optical spectrum in VASP, 4 runs (100 atoms): 257 to 621 s each on 16 vCPUs (AMD EPYC, Intel Xeon).", "r²SCAN response to a field in VASP, 3 runs (100 atoms): 538 to 3,689 s each on 16 vCPUs (AMD EPYC, Intel Xeon).", "r²SCAN+rVV10 force constants in VASP, 3 runs (100 atoms): 676 to 877 s each on 16 vCPUs (AMD EPYC)."]}